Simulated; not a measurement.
{"material": "P4₁2₁2 Ti₅Si₄(001) on P-6m2 WN(10-10)", "family": "joints between two conductors", "design": {"substrate": "WN", "film": "Ti5Si4", "fit": 1}, "method": "One abrupt interface between two stoichiometric slabs in vacuum, at 0 K, with the film strained to the substrate. Indices are on the axes of each space group's standard setting. Each crystal was relaxed beforehand in r²SCAN+rVV10 in VASP. The learned potential PET-MAD ranked its faces and endings, and with D3 chose the arrangement, and but for magnetic metals and some other magnets set the film's thinning and inner displacements and each slab's far face, which DFT holds as they are. r²SCAN+rVV10 in our DFT code (PAW, 480 eV, dipole correction) relaxed up to 6 Å on each side of the interface, and the same atoms of each slab alone, for up to three pairs of endings. The values are those of the pair with the highest work of separation less the cost of its two cuts, which is the potential's less what the bare slabs gain in DFT.", "check_against_measurements": {"summary": "The works were compared with published values for 30 pairs. The 6 pairs of solid elements, whose values rest on estimated surface energies, were 0.27 J/m² off (root mean square), but the 24 of a metal on a carbide, nitride or boride, mostly measured as liquid drops and then raised by 28% (the median by which the solid metals' calculated surface energies exceed their liquids' measured surface tensions), were 1.3 J/m² too high on average, and their differences hardly beat predicting none (1.15 against 1.26 J/m²). The work functions of 41 faces, nearly all of elements, were 0.31 eV off, and 0.11 eV too low on average. Works between other compounds, and the distance, are unchecked. About a fifth of the library was added after this comparison: most of its magnets, ordered alloys and semimetals, every crystal of over 24 atoms, and those with Pr, Nd or a noble gas.", "properties": {"work of separation": {"bar": "missed, with an error in a change of 1.18 J/m², against a bar of 0.45 and 1.44 for predicting no change", "least_change_taken_as_resolved": "1.45 J/m²"}, "contact potential": {"bar": "missed, with an error in a change of 0.41 eV, against a bar of 0.30 and 0.82 for predicting no change", "least_change_taken_as_resolved": "0.45 eV"}}}, "warnings": ["Only those faces of Ti₅Si₄ that have small cells were tried, so it may have one of lower energy.", "Nothing tests how far the two crystals would react in time, or whether this interface could be grown. Other faces, endings or oxygen contents can give very different values."], "substrate": {"formula": "WN", "space_group": "P-6m2", "lattice_lengths_A": [2.845, 2.845, 2.888], "face": "(10-10)", "cells_in_the_ending": 1, "outer_planes_before_relaxing": "N, W at 0.8 Å, N at 2.5 Å", "on_the_relaxed_bare_face": "each element's outermost atom lies at a depth of 0.0 Å for N and 0.7 Å for W", "bare_work_function_eV": 5.08}, "film": {"formula": "Ti5Si4", "space_group": "P4_12_12", "lattice_lengths_A": [6.679, 6.679, 12.144], "face": "(001)", "cells_in_the_ending": 1, "outer_planes_before_relaxing": "Ti, Si₂ at 0.5 Å, Ti₂ at 1.1 Å, Si₂ at 1.8 Å", "on_the_relaxed_bare_face": "each element's outermost atom lies at a depth of 0.0 Å for Si and 0.2 Å for Ti", "note": "The lattice lengths are the unstrained crystal's, and the bare levels the strained film's.", "bare_work_function_eV": 4.41}, "fit": "1 cell of Ti₅Si₄(001) on 5 of WN(10-10), with [010] along [2-423], in 41.1 Å² and 86 atoms; the film is strained by −3.3% and −4.8% in the plane and +2.1% along its normal", "values": {"work_of_separation_J_per_m2": 2.69, "shortest_distance_across_A": 1.86, "contact_potential_eV": -0.67}, "standard_errors": {}, "definitions": {"work_of_separation_J_per_m2": "The energy to part the interface into two relaxed slabs, with the film still strained.", "shortest_distance_across_A": "The shortest distance between an atom of the substrate and one of the film.", "contact_potential_eV": "The film's work function less the substrate's, on the bare faces that join."}, "search": ["the learned potential PET-MAD, with D3's dispersion, relaxed 30 placings of 3 pairs of endings, and has a work of separation of 2.44 J/m² for this one", "WN ends, before relaxing and in one cell of its face, in N, W at 0.8 Å, N at 2.5 Å", "Ti₅Si₄ ends, before relaxing and in one cell of its face, in Ti, Si₂ at 0.5 Å, Ti₂ at 1.1 Å, Si₂ at 1.8 Å", "Ti₅Si₄ is chiral, and the search may have laid it in either hand"], "other_endings": ["in the same DFT with Ti₅Si₄ ending in Si, Ti at 0.4 Å, Ti at 0.8 Å, Ti at 1.2 Å (the cut goes through a plane of Si₂, and leaves it partly filled, with Si), which ranks 0.08 J/m² behind: contact potential −1.07 eV and work of separation 2.72 J/m², with a bare work function of 4.01 eV for Ti₅Si₄ and Si–N nearest across (its joined cell's furthest atom, of Si, moved 0.37 Å)", "in the same DFT with Ti₅Si₄ ending in Ti, Ti at 0.4 Å, Si₂ at 0.9 Å, Ti₂ at 1.5 Å, which ranks 0.11 J/m² behind: contact potential −1.59 eV and work of separation 2.59 J/m², with a bare work function of 3.49 eV for Ti₅Si₄ and Si–N nearest across (its joined cell's furthest atom, of Ti, moved 1.09 Å)"], "bonding": "shortest distance across 1.86 Å (Si–N, the film's atom first); contacts within 1.17 times their covalent radii and 0.7 Å of both atoms' shortest: Si–N 2.4 per nm² at 1.86 Å, Ti–N 12.2 per nm² at 1.99–2.19 Å, Ti–W 4.9 per nm² at 2.73–2.77 Å, Si–W 2.4 per nm² at 2.79 Å", "structure": {"cell_A": [[-5.69, 2.888, 0.0], [-2.845, -5.776, 0.0], [0.0, 0.0, 38.4]], "symbols": "W N W N W N W N W N W N W N W N W N W N W N W N W N W N W N W N W N W N W N W N W N W N W N W N W N Ti Ti Si Si Ti Ti Si Si Ti Ti Ti Si Si Ti Ti Si Si Ti Ti Ti Si Si Ti Ti Si Si Ti Ti Ti Si Si Ti Ti Si Si Ti", "substrate_atoms": 50, "positions_from_the_learned_potential_A": [[-5.69, -2.89, 7.33], [-4.27, -1.45, 8.04], [-4.27, -2.89, 9.7], [-2.85, -1.44, 10.54], [-5.69, -2.89, 12.17], [-4.27, -1.44, 13.0], [-4.27, -2.88, 14.65], [-2.84, -1.43, 15.39], [-5.71, -2.9, 17.09], [-4.25, -1.43, 17.8], [-5.69, -0.0, 7.33], [-4.27, 1.44, 8.04], [-4.27, -0.0, 9.7], [-5.69, -4.33, 10.54], [-5.69, -0.0, 12.17], [-4.27, 1.44, 13.0], [-4.27, 0.0, 14.62], [-5.68, -4.33, 15.43], [-5.69, -0.01, 17.09], [-4.23, 1.36, 17.85], [-2.84, -2.89, 7.33], [-1.42, -1.45, 8.04], [-1.42, -2.89, 9.7], [-5.69, 1.45, 10.54], [-2.84, -2.89, 12.17], [-1.42, -1.44, 13.0], [-1.45, -2.89, 14.62], [-5.69, 1.43, 15.44], [-2.85, -2.89, 17.04], [-1.44, -1.5, 17.8], [-2.84, -0.0, 7.33], [-4.27, -4.33, 8.04], [-1.42, -0.0, 9.7], [-2.85, -4.33, 10.54], [-2.84, 0.0, 12.17], [-4.27, -4.33, 13.0], [-1.39, -0.0, 14.63], [-2.85, -4.34, 15.43], [-2.85, -0.02, 17.03], [-4.27, -4.29, 17.85], [-5.69, 2.89, 7.33], [-7.11, -1.45, 8.04], [-7.11, -2.89, 9.7], [-5.69, -1.44, 10.54], [-8.53, -2.89, 12.17], [-7.11, -1.44, 13.0], [-7.11, -2.89, 14.66], [-5.7, -1.43, 15.43], [-0.02, -0.04, 17.12], [-7.15, -1.46, 17.79], [-7.7, -3.0, 31.07], [-2.96, -3.13, 30.44], [-6.24, 0.72, 30.61], [-5.42, -3.84, 30.3], [-5.84, -1.54, 29.66], [-1.56, -0.16, 29.58], [-3.55, -1.29, 28.87], [-8.05, -1.96, 28.8], [-4.41, 1.28, 28.55], [-1.49, -2.55, 28.07], [-4.29, -3.5, 27.63], [-5.16, -0.9, 27.26], [-0.59, -0.32, 27.14], [-2.85, -0.67, 26.5], [-7.1, -2.07, 26.44], [-6.04, -4.13, 25.89], [-2.59, -2.94, 25.74], [-5.74, 0.8, 25.37], [-4.81, -2.03, 24.96], [-3.86, -4.88, 24.53], [-3.56, 0.06, 24.16], [-7.03, -1.12, 24.03], [-6.7, -3.4, 23.45], [-2.43, -1.92, 23.44], [-0.46, -0.85, 22.74], [-4.43, -3.13, 22.68], [-5.24, -0.54, 22.33], [-2.46, 0.43, 21.76], [-2.49, -4.41, 21.54], [-4.59, 1.69, 21.1], [-3.29, -1.86, 21.07], [-1.12, -1.53, 19.83], [-5.39, -2.95, 20.37], [-6.7, -1.1, 19.53], [-4.04, -4.9, 19.53], [-4.14, -0.12, 19.45]], "relaxed_positions_A": [[-5.69, -2.89, 7.33], [-4.27, -1.45, 8.04], [-4.27, -2.89, 9.7], [-2.85, -1.44, 10.54], [-5.69, -2.89, 12.17], [-4.27, -1.44, 13.0], [-4.27, -2.9, 14.65], [-2.84, -1.45, 15.42], [-5.69, -2.9, 17.05], [-4.27, -1.47, 17.92], [-5.69, -0.0, 7.33], [-4.27, 1.44, 8.04], [-4.27, -0.0, 9.7], [-5.69, -4.33, 10.54], [-5.69, 0.0, 12.17], [-4.27, 1.44, 13.0], [-4.27, -0.02, 14.64], [-5.68, -4.35, 15.41], [-5.7, 0.0, 17.08], [-4.26, 1.37, 17.83], [-2.84, -2.89, 7.33], [-1.42, -1.45, 8.04], [-1.42, -2.89, 9.7], [-5.69, 1.45, 10.54], [-2.84, -2.89, 12.17], [-1.42, -1.44, 13.0], [-1.44, -2.91, 14.62], [-5.71, 1.4, 15.43], [-2.86, -2.89, 17.07], [-1.46, -1.48, 17.85], [-2.84, -0.0, 7.33], [-4.27, -4.33, 8.04], [-1.42, -0.0, 9.7], [-2.85, -4.33, 10.54], [-2.84, 0.0, 12.17], [-4.27, -4.33, 13.0], [-1.4, -0.02, 14.64], [-2.84, -4.38, 15.48], [-2.85, -0.01, 17.04], [-4.27, -4.25, 17.9], [-5.69, 2.89, 7.33], [-7.11, -1.45, 8.04], [-7.11, -2.89, 9.7], [-5.69, -1.44, 10.54], [-8.53, -2.89, 12.17], [-7.11, -1.44, 13.0], [-7.14, -2.92, 14.65], [-5.7, -1.45, 15.44], [-0.02, -0.01, 17.18], [-7.1, -1.47, 17.91], [-7.59, -2.65, 31.07], [-2.85, -2.79, 30.45], [-6.12, 1.06, 30.61], [-5.3, -3.5, 30.3], [-5.72, -1.2, 29.66], [-1.44, 0.18, 29.58], [-3.44, -0.95, 28.87], [-7.93, -1.62, 28.8], [-4.3, 1.62, 28.55], [-1.38, -2.21, 28.07], [-4.18, -3.16, 27.63], [-5.05, -0.56, 27.26], [-0.47, 0.02, 27.14], [-2.73, -0.33, 26.5], [-6.98, -1.73, 26.45], [-5.92, -3.78, 25.89], [-2.48, -2.6, 25.75], [-5.62, 1.14, 25.38], [-4.69, -1.69, 24.96], [-3.74, -4.54, 24.51], [-3.44, 0.42, 24.15], [-6.89, -0.75, 24.05], [-6.66, -3.06, 23.47], [-2.33, -1.58, 23.43], [-0.34, -0.5, 22.61], [-4.41, -2.78, 22.63], [-5.14, -0.09, 22.29], [-2.33, 0.77, 21.72], [-2.37, -3.93, 21.71], [-4.24, 2.23, 20.94], [-3.22, -1.48, 21.14], [-1.17, -1.76, 19.8], [-4.48, -2.93, 19.54], [-6.53, -1.4, 19.68], [-3.38, -5.21, 19.86], [-4.15, 0.07, 19.44]], "largest_force_eV_per_A": 0.035}, "run_times": ["structure search with the learned potential PET-MAD and D3 (86 atoms): 194 s on 16 vCPUs (AMD EPYC).", "r²SCAN+rVV10 relaxation of a slab in our DFT code, 7 runs (36 to 86 atoms): 87 to 1,106 s each on 16 vCPUs (Intel Xeon).", "r²SCAN+rVV10 single point of a slab in our DFT code, 7 runs (36 to 86 atoms): 37 to 430 s each on 16 vCPUs (AMD EPYC, Intel Xeon)."]}